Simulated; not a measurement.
{"formula": "Hf2InB", "space_group": "R-3m", "property": "relaxed structure and formation energy", "method": {"name": "r²SCAN", "program": "dft", "known_error": "On alloys and other crystals with few anions or none in our tests, it missed measured formation enthalpies by 0.05 eV per atom and volumes by 1.5% on average. Its competing phases and elements may have used any of our builds. Put on one zero, their energies agreed within 0.13 meV per atom in nine of ten, but about one magnetic run in fifty ended in another state."}, "notes": ["A learned potential took the relaxation's first steps, and DFT finished it. No distortion of lower symmetry was looked for, except any that an order of spins or orbitals brings, so the crystal may be unstable against one.", "The values with spin–orbit coupling rest on a further run, with no atom moved. All the others leave it out.", "The hull is built from a list of measured and predicted phases of these elements, in the same method. Most of those were relaxed by a learned potential and then loosely by DFT, which in a few left the potential's cell as it was.", "In our tests the cohesive energies of 22 transition metals missed by 0.4 eV per atom on average, and a compound carries its elements' errors in proportion.", "The states at the Fermi level are averaged over about 0.1 eV.", "Our list of phases has no other structure of this formula, so none was compared."], "values": {"formation_energy_eV_per_atom": -0.509, "energy_above_hull_meV_per_atom": 63, "cohesive_energy_eV_per_atom": 5.84, "band_gap_eV": 0.0, "states_at_fermi_level_per_eV_per_atom": 0.43, "unenhanced_sommerfeld_coefficient_mJ_per_K2_per_mol_of_atoms": 1.01, "density_g_per_cm3": 10.61, "volume_Å3_per_atom": 18.89, "magnetic_order": "none", "formation_energy_with_spin_orbit_eV_per_atom": -0.512, "band_gap_with_spin_orbit_eV": 0.0, "states_at_fermi_level_with_spin_orbit_per_eV_per_atom": 0.43, "dimensions_of_bonding": 3, "is_polar": false, "nearest_neighbours_Å": {"Hf–B": 2.34, "Hf–In": 3.18}, "neighbours": {"Hf": "3 B at 2.34 Å, 3 In at 3.18 Å and 9 Hf (3 at 3.21 and 6 at 3.40 Å)", "In": "6 Hf at 3.18 Å and 6 In at 3.40 Å [cuboctahedron]", "B": "6 Hf at 2.34 Å [BHf₆ octahedron, angles 87 to 93°]"}, "lowest_mixture_of_other_formulas": [{"formula": "Hf2InB2", "space_group": "P-6m2", "share_of_atoms": 0.536, "formation_energy_eV_per_atom": -0.781, "structure_is_from": "our own calculations"}, {"formula": "Hf5In3B", "space_group": "P6_3/mcm", "share_of_atoms": 0.321, "formation_energy_eV_per_atom": -0.396, "structure_is_by_analogy": true}, {"formula": "Hf3In", "space_group": "I4/mmm", "share_of_atoms": 0.143, "formation_energy_eV_per_atom": -0.185, "structure_is_by_analogy": true}], "energy_above_that_mixture_meV_per_atom": 63}, "structure": {"cell": {"a": 3.403, "c": 22.599}, "sites": [["Hf", "6c", 0, 0, 0.2228], ["In", "3a", 0, 0, 0], ["B", "3b", 0, 0, 0.5]], "relaxed_in": "r²SCAN", "before_relaxation": {"source": "a calculated one from the Alexandria database", "space_group": "R-3m", "cell": {"a": 3.416, "c": 22.716}, "sites": [["Hf", "6c", 0, 0, 0.2227], ["In", "3a", 0, 0, 0], ["B", "3b", 0, 0, 0.5]]}}, "notes_on_the_results": {"notes": ["The formation energy is relative to hcp Hf, tetragonal In and α-rhombohedral B.", "No lower state came from starting with parallel spins."]}, "run_times": {"relaxation_and_ground_state": ["The learned potential PET-MAD, first guess at the structure, which DFT may not use (4 atoms): 12 s on 4 vCPUs (AMD EPYC).", "r²SCAN single point, 4 runs (4 atoms): from 6 s (400 k-points, light settings) to 9 s (400 k-points, spin-polarised, light settings) on 4 vCPUs (AMD EPYC), summing to 31 s.", "r²SCAN relaxation (4 atoms, 578 k-points, 5 steps): 14 s on 4 vCPUs (AMD EPYC).", "r²SCAN relaxation (4 atoms, 3,200 k-points, 5 steps): 13 s on 16 vCPUs (AMD EPYC).", "r²SCAN single point with band energies (4 atoms, 722 k-points, bands at 319 k-points): 8 s on 4 vCPUs (AMD EPYC).", "r²SCAN single point with density of states (4 atoms, 2,646 k-points): 24 s on 4 vCPUs (AMD EPYC).", "r²SCAN+SOC single point with density of states (4 atoms, 2,646 k-points): 22 s on 16 vCPUs (AMD EPYC).", "Together these used 15 vCPU-minutes."]}}